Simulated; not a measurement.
{"material": "amorphous ErNbO₄ on Si₃Ge", "family": "amorphous insulators on silicon, germanium and other cubic channels", "design": {"channel": "Si3Ge", "host": "Nb", "guest": "Er", "share": 0.5, "nitrogen": 0}, "what": "one cell of amorphous ErNbO₄", "formula": "Er17Nb17O68", "method": "Quenched from the melt with the learned potential PET-MAD, which also gave the vibrations, and relaxed with its cell in r²SCAN (our DFT code). The gap with vibrations is from one snapshot, so its difference from the gap at rest is noisy. A gap is at Γ. It passes over one filled level for every 20 anions, and up to as many empty ones that are spread over fewer than ten atoms. Our DFT code is version 0.2.0, and VASP is version 6.6.1, in our patched build r10. PET-MAD gives forces in two ways, as the gradient of its energy and by a quicker direct prediction, which needn't agree with it. This cell was quenched with the gradient, and the glasses in the method's own check against measurements with the direct forces. The optical permittivity is from r²SCAN in VASP.", "check_against_measurements": {"summary": "This method failed its check, against internal photoemission from one group on 12 channels and photoemission from seven groups on silicon. Between channels, a change in the insulator's conduction edge over the channel's valence edge was 0.68 eV off (root mean square), where 0.5 was allowed and predicting no change gives 0.70. A change of insulator was 0.69 eV off for electrons, against 0.64, and 0.87 for holes, against 0.92. Without silica, both were about twice as far off as predicting no change. Against internal photoemission, the conduction edges of insulators other than silica lay 0.5 eV too low on silicon, on average, and 0.5 eV too high on germanium. Barriers for holes were 0.7 eV too high on average, and Al₂O₃'s and HfO₂'s on silicon 0.9 to 2.3 eV too high. Nine of the alloy channels weren't compared, SiGe among them. The channel's gap, which the barrier for electrons subtracts, is unchecked, as are the density, the permittivity and the bonds.", "properties": {}}, "known_limit": "Where our DFT code holds a lanthanide's 4f shell in the core, it uses pslibrary's PAW files with an added f projector. That projector was set by agreement with VASP, so a repeat in VASP isn't wholly independent.", "caveats": ["The learned potential treated Er as Y. DFT has Er with its 4f shell in the core, so the edges leave out any 4f levels.", "By our own rule, a cell is partly crystallised if its cations' strongest Bragg peak is over half a perfect crystal's. Glassy ones have 0.15 to 0.4 of it, and some lie between.", "The hybrid's gaps of these glasses can miss those of real films by about 2 eV either way. Silica's is 9.9 eV against a measured 8.9 (Afanas'ev and Stesmans, 2000)."], "quench_ps": 13.8, "partly_crystallised": false, "density_g_cm3": 6.538, "optical_permittivity_zz": 4.197, "gap_ev": {"r2scan": 3.496, "hse06": 4.548, "dielectric_dependent_pbe0": 5.211, "dielectric_dependent_pbe0_with_vibrations": 4.71}, "cations": {"Er": {"anions_around": 6.941, "median_bond_angstrom": 2.287}, "Nb": {"anions_around": 5.765, "median_bond_angstrom": 1.963}}, "largest_force_left_ev_angstrom": 0.023, "structure_from_learned_potential": {"lattice_angstrom": [[11.507, 0.0, 0.0], [0.0, 11.507, 0.0], [0.0, 0.0, 11.507]], "sites_fractional": [["O", 0.9528, 0.8499, 0.0713], ["Er", 0.7613, 0.2937, 0.1236], ["Er", 0.6017, 0.1827, 0.7966], ["O", 0.8276, 0.1159, 0.172], ["Er", 0.4543, 0.3532, 0.6075], ["O", 0.7258, 0.0662, 0.425], ["O", 0.0484, 0.8634, 0.8426], ["Er", 0.9968, 0.2987, 0.4634], ["O", 0.3922, 0.1649, 0.6668], ["O", 0.0095, 0.4733, 0.5544], ["Nb", 0.2679, 0.1444, 0.5582], ["O", 0.1471, 0.8367, 0.2716], ["O", 0.3397, 0.3612, 0.26], ["O", 0.6226, 0.2141, 0.6067], ["O", 0.983, 0.2646, 0.2633], ["Nb", 0.2829, 0.4557, 0.398], ["O", 0.1626, 0.4388, 0.0932], ["O", 0.8566, 0.4727, 0.1506], ["Nb", 0.5316, 0.7953, 0.2959], ["O", 0.4364, 0.1962, 0.9129], ["O", 0.3684, 0.9942, 0.0177], ["Er", 0.1753, 0.2812, 0.1959], ["O", 0.146, 0.3683, 0.3682], ["O", 0.4406, 0.7591, 0.4194], ["O", 0.9537, 0.7408, 0.4103], ["O", 0.5365, 0.3609, 0.7803], ["O", 0.8037, 0.3848, 0.7597], ["O", 0.2723, 0.0416, 0.4349], ["O", 0.4137, 0.7514, 0.1391], ["O", 0.5486, 0.5466, 0.908], ["Nb", 0.64, 0.8706, 0.7638], ["Nb", 0.9988, 0.7836, 0.2511], ["Nb", 0.7951, 0.7851, 0.0364], ["O", 0.6888, 0.8716, 0.1115], ["O", 0.0543, 0.6598, 0.1392], ["O", 0.3056, 0.4973, 0.5579], ["O", 0.3018, 0.8633, 0.8355], ["Nb", 0.5337, 0.6422, 0.0453], ["O", 0.2684, 0.6987, 0.6659], ["Er", 0.3346, 0.0542, 0.8168], ["O", 0.967, 0.1032, 0.427], ["O", 0.9147, 0.9285, 0.2862], ["O", 0.2288, 0.5912, 0.3359], ["O", 0.4541, 0.5049, 0.3594], ["O", 0.9797, 0.9311, 0.6138], ["Nb", 0.6788, 0.2204, 0.455], ["Er", 0.1608, 0.5469, 0.6983], ["O", 0.0337, 0.6842, 0.6327], ["O", 0.5713, 0.7409, 0.7042], ["Nb", 0.3596, 0.8391, 0.9827], ["Er", 0.001, 0.4853, 0.0113], ["O", 0.9211, 0.3069, 0.0033], ["Nb", 0.509, 0.3729, 0.2779], ["Nb", 0.0575, 0.7487, 0.9587], ["O", 0.204, 0.1808, 0.8904], ["Er", 0.1463, 0.845, 0.6739], ["O", 0.7056, 0.6447, 0.0254], ["O", 0.7669, 0.8556, 0.8768], ["Nb", 0.8551, 0.2693, 0.8554], ["Nb", 0.455, 0.1564, 0.0723], ["O", 0.6302, 0.2223, 0.2769], ["O", 0.6434, 0.4424, 0.2073], ["O", 0.4779, 0.947, 0.2569], ["O", 0.268, 0.3891, 0.7798], ["Nb", 0.7616, 0.5698, 0.2384], ["Er", 0.2797, 0.9814, 0.2608], ["O", 0.2156, 0.0238, 0.6722], ["O", 0.9175, 0.6635, 0.9503], ["Er", 0.4191, 0.4012, 0.9214], ["O", 0.5399, 0.3224, 0.4345], ["Nb", 0.1331, 0.2737, 0.7838], ["Er", 0.9064, 0.9869, 0.7721], ["O", 0.8172, 0.556, 0.3851], ["Er", 0.8553, 0.9261, 0.4755], ["Er", 0.4316, 0.6607, 0.5807], ["Er", 0.6626, 0.5204, 0.7492], ["O", 0.1306, 0.2406, 0.6135], ["O", 0.7794, 0.1225, 0.8052], ["O", 0.5957, 0.0907, 0.08], ["O", 0.7075, 0.2747, 0.9448], ["Er", 0.6734, 0.0192, 0.2398], ["O", 0.9886, 0.1724, 0.7934], ["O", 0.7413, 0.9235, 0.6519], ["Nb", 0.9659, 0.1007, 0.2632], ["O", 0.1157, 0.0824, 0.2028], ["O", 0.3333, 0.1485, 0.1827], ["O", 0.2137, 0.7829, 0.0398], ["O", 0.0389, 0.3992, 0.8268], ["Er", 0.2441, 0.6139, 0.1515], ["O", 0.4875, 0.3151, 0.1004], ["O", 0.5445, 0.5189, 0.6114], ["O", 0.5986, 0.6556, 0.2158], ["O", 0.5343, 0.9907, 0.7933], ["O", 0.3194, 0.2805, 0.4842], ["O", 0.6698, 0.8459, 0.3563], ["O", 0.8357, 0.7115, 0.1987], ["Nb", 0.924, 0.6108, 0.5341], ["O", 0.4032, 0.5397, 0.0654], ["O", 0.1318, 0.6196, 0.8913], ["O", 0.8075, 0.3094, 0.4605], ["O", 0.7993, 0.6155, 0.627], ["O", 0.5084, 0.7729, 0.9406]]}, "structure_after_r2scan": {"lattice_angstrom": [[10.59, 0.083, -0.644], [0.083, 11.976, -0.526], [-0.644, -0.526, 11.098]], "sites_fractional": [["O", 0.9342, 0.8578, 0.0771], ["Er", 0.823, 0.2983, 0.2189], ["Er", 0.5828, 0.1513, 0.7531], ["O", 0.8604, 0.1123, 0.1829], ["Er", 0.4185, 0.3497, 0.6029], ["O", 0.7113, 0.0456, 0.4178], ["O", 0.006, 0.843, 0.8523], ["Er", 0.0242, 0.2666, 0.5012], ["O", 0.3957, 0.1629, 0.64], ["O", 0.0049, 0.3964, 0.6484], ["Nb", 0.2583, 0.1122, 0.5116], ["O", 0.1275, 0.9312, 0.268], ["O", 0.2974, 0.356, 0.2891], ["O", 0.6578, 0.2104, 0.5997], ["O", 0.0328, 0.2478, 0.291], ["Nb", 0.194, 0.4432, 0.3954], ["O", 0.153, 0.464, 0.1327], ["O", 0.8614, 0.4794, 0.1792], ["Nb", 0.5375, 0.7867, 0.2636], ["O", 0.4583, 0.1905, 0.9027], ["O", 0.3793, 0.9976, 0.9885], ["Er", 0.1828, 0.2761, 0.1271], ["O", 0.024, 0.4389, 0.4316], ["O", 0.4069, 0.7415, 0.3413], ["O", 0.0211, 0.7895, 0.4299], ["O", 0.553, 0.3422, 0.7807], ["O", 0.809, 0.413, 0.8861], ["O", 0.3319, 0.067, 0.3791], ["O", 0.4109, 0.7541, 0.0919], ["O", 0.4579, 0.5573, 0.8445], ["Nb", 0.5885, 0.8576, 0.7479], ["Nb", 0.0133, 0.8106, 0.2667], ["Nb", 0.7902, 0.7662, 0.0196], ["O", 0.6727, 0.8279, 0.1155], ["O", 0.1125, 0.7133, 0.1588], ["O", 0.2836, 0.4868, 0.5476], ["O", 0.2319, 0.9076, 0.7994], ["Nb", 0.5053, 0.6437, 0.9962], ["O", 0.2853, 0.705, 0.6368], ["Er", 0.2966, 0.0817, 0.7868], ["O", 0.0694, 0.093, 0.4378], ["O", 0.8915, 0.9362, 0.3013], ["O", 0.2126, 0.5891, 0.3634], ["O", 0.4459, 0.5264, 0.3252], ["O", 0.9597, 0.933, 0.6339], ["Nb", 0.6701, 0.1995, 0.4375], ["Er", 0.2336, 0.5722, 0.7402], ["O", 0.0458, 0.6376, 0.6473], ["O", 0.548, 0.7464, 0.6338], ["Nb", 0.332, 0.8568, 0.9308], ["Er", 0.9805, 0.4928, 0.0235], ["O", 0.959, 0.3006, 0.0622], ["Nb", 0.4985, 0.3857, 0.2819], ["Nb", 0.0757, 0.766, 0.9753], ["O", 0.228, 0.2705, 0.9326], ["Er", 0.1361, 0.8307, 0.6185], ["O", 0.6815, 0.628, 0.9588], ["O", 0.7423, 0.8409, 0.8721], ["Nb", 0.831, 0.2689, 0.9312], ["Nb", 0.5215, 0.17, 0.0704], ["O", 0.6303, 0.1926, 0.2469], ["O", 0.6729, 0.4319, 0.2857], ["O", 0.507, 0.9384, 0.2452], ["O", 0.285, 0.39, 0.7503], ["Nb", 0.7683, 0.5815, 0.2667], ["Er", 0.3063, 0.9986, 0.189], ["O", 0.2399, 0.9844, 0.5954], ["O", 0.9337, 0.6602, 0.9665], ["Er", 0.413, 0.3787, 0.9152], ["O", 0.516, 0.3001, 0.4232], ["Nb", 0.1159, 0.3219, 0.7963], ["Er", 0.8716, 0.968, 0.791], ["O", 0.8352, 0.5908, 0.4295], ["Er", 0.8249, 0.9016, 0.4801], ["Er", 0.4124, 0.6322, 0.5135], ["Er", 0.6471, 0.5037, 0.7691], ["O", 0.1489, 0.1925, 0.6771], ["O", 0.7736, 0.1267, 0.8429], ["O", 0.6199, 0.0477, 0.0432], ["O", 0.7005, 0.2646, 0.0379], ["Er", 0.7052, 0.002, 0.2143], ["O", 0.9785, 0.2402, 0.8342], ["O", 0.7051, 0.9322, 0.6627], ["Nb", 0.0216, 0.0823, 0.2605], ["O", 0.1294, 0.0995, 0.1411], ["O", 0.3753, 0.1604, 0.1504], ["O", 0.2026, 0.8768, 0.0467], ["O", 0.0976, 0.4711, 0.8695], ["Er", 0.2835, 0.6057, 0.19], ["O", 0.4769, 0.3414, 0.1121], ["O", 0.5259, 0.5025, 0.6035], ["O", 0.6057, 0.6361, 0.1837], ["O", 0.4828, 0.983, 0.7621], ["O", 0.2291, 0.2781, 0.4868], ["O", 0.6808, 0.7894, 0.3761], ["O", 0.8599, 0.7011, 0.2052], ["Nb", 0.9318, 0.5315, 0.5784], ["O", 0.4045, 0.5346, 0.0502], ["O", 0.2163, 0.6977, 0.9018], ["O", 0.8208, 0.2711, 0.4254], ["O", 0.8013, 0.5468, 0.6669], ["O", 0.4862, 0.7808, 0.8831]]}, "run_times": ["r²SCAN and HSE06 on the channel's crystal in our DFT code (8 atoms): 120 s on 16 vCPUs (Intel Xeon).", "melt and quench of the insulator on the channel with PET-MAD, 10 runs (218 atoms): 620 to 1,267 s each on 16 vCPUs (AMD EPYC, Intel Xeon).", "r²SCAN relaxation of the stack in our DFT code, 10 runs (218 atoms): 246 to 762 s each on 16 vCPUs (AMD EPYC, Intel Xeon).", "melt, quench and vibrations of the glass with PET-MAD, on its energy's gradient, 6 runs (102 atoms): 3,165 to 3,286 s each on 4 vCPUs (AMD EPYC).", "r²SCAN relaxation of the glass in our DFT code, 6 runs (102 atoms): 200 to 602 s each on 16 vCPUs (AMD EPYC).", "levels of the glass in our DFT code, once with HSE06 and twice with dielectric-dependent PBE0, 6 runs (102 atoms): 244 to 288 s each on 16 vCPUs (AMD EPYC)."]}